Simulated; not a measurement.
{"material": "amorphous Ge₃₆Te₆₄", "family": "infrared chalcogenide glasses", "design": {"base": "Te", "second": "Ge", "second_percent": 36, "third": null, "third_percent": 0, "fourth": null, "fourth_percent": 0}, "nominal_atomic_percent": {"Ge": 36.0, "Te": 64.0}, "method": "One cell of this glass, which learned potentials quenched from the melt and DFT then relaxed. One cell's values scatter about the glass's. The melts were cooled under a load, which was chosen to bring six trial glasses near their measured densities. So fast a quench leaves more disorder than a real glass has, and the composition may really crystallise or unmix. VASP then calculated the cells in r²SCAN+rVV10 at one k-point, without spin. A cell counts as relaxed if no force is over 0.15 eV/Å. A learned potential proposes how the ions follow a strain or a field, and directions in which it slides are pinned. That can leave one cell's modulus a fifth too high. The moduli are Voigt's averages, an upper bound. Neighbours are counted within 0.4 Å of the sum of their covalent radii but not across four-membered rings, and their means are over the atoms. The mean bond length averages each kind of bond's median. The formation energy is from the elements' crystals and molecules, whose runs had their own cutoff and k-meshes, with no correction. The electrons' responses are plain r²SCAN's. The spectrum is of independent electrons on a finer mesh, with the empty bands raised by HSE06's shift. Tauc's line is fitted where α is 100,000 to 400,000 per cm. The index is at 1550 nm, from that spectrum alone. The index leaves out the defects' absorption, below the Tauc gap or under 0.25 eV in r²SCAN. A nearly gapless cell's index can be a fifth from the others'.", "check_against_measurements": {"summary": "Against measurements on chalcogenide films and glasses, this method's mean error, and its root-mean-square error in a change, were: density 3% low and 4% (32 cases, and 1 with no value); Young's modulus 14% low and 20% (32 cases); index 7% high and 11% (18 cases); dielectric constant κ 4% high and 24% (8 cases, and 2 with no value); Tauc gap 22% low and 29% (27 cases). Over amorphous materials of all sorts, they were 1% high and 2% for 50 bond lengths, and 1% high and 13% for 53 coordination numbers. Between like materials the Tauc gap did no better than predicting no change. There were too few cases to judge dielectric constant κ. No formation energy or thermal conductivity was compared.", "properties": {"density": {"bar": "met", "least_change_taken_as_resolved": "10%"}, "Young's modulus": {"bar": "missed, with an error in a change of 20%, against a bar of 13% and 44% for predicting no change", "least_change_taken_as_resolved": "22%"}, "refractive index": {"bar": "missed, with an error in a change of 11%, against a bar of 3.5% and 22% for predicting no change", "least_change_taken_as_resolved": "13%"}, "mean bond length": {"bar": "missed, with an error in a change of 2.7% among films, against a bar of 2% and 22% for predicting no change", "least_change_taken_as_resolved": "4%"}, "mean coordination number": {"bar": "missed, with an error in a change of 13% (15% among films), against a bar of 10% and 69% for predicting no change", "least_change_taken_as_resolved": "17%"}}, "failed": {"Tauc gap, between like materials": "an error in a change of 29%, against a bar of 9% and 24% for predicting no change"}}, "atoms_in_the_cell": {"Ge": 36, "Te": 64}, "density_g_per_cm3": 5.407, "youngs_modulus_gpa": 21.879, "mean_coordination": 2.76, "mean_bond_length_angstrom": 2.678, "formation_energy_ev_per_atom": 0.062, "bulk_modulus_gpa": 18.729, "shear_modulus_gpa": 8.381, "failures": [], "structure_from_the_learned_potential": {"cubic_cell_side_angstrom": 14.797, "positions_angstrom": {"Ge": [[6.804, 2.077, 5.973], [6.626, 0.705, 8.095], [10.174, 11.276, 8.199], [0.454, 2.722, 12.459], [3.841, 10.869, 2.124], [3.509, 0.944, 4.717], [9.871, 2.029, 3.318], [9.436, 8.18, 13.671], [7.926, 1.491, 11.423], [1.332, 8.02, 7.82], [11.09, 9.891, 4.533], [6.3, 1.771, 1.829], [2.569, 13.645, 3.499], [2.334, 0.003, 8.198], [14.205, 14.204, 6.214], [5.926, 9.97, 11.703], [13.732, 2.491, 4.069], [12.544, 1.886, 0.109], [12.943, 13.846, 2.255], [4.077, 7.533, 4.814], [10.08, 4.794, 11.652], [12.619, 8.162, 7.921], [6.826, 7.313, 1.944], [5.315, 8.71, 8.672], [10.506, 13.571, 9.295], [11.989, 10.641, 0.341], [3.812, 0.864, 11.731], [14.446, 7.083, 14.225], [14.197, 13.208, 9.86], [8.793, 8.411, 7.099], [5.904, 1.428, 12.793], [2.892, 7.536, 0.517], [11.569, 13.581, 13.116], [0.292, 5.473, 5.825], [4.167, 4.807, 3.706], [10.725, 1.741, 6.989]], "Te": [[12.89, 5.408, 9.064], [9.004, 3.546, 5.752], [10.38, 7.458, 5.261], [3.044, 4.616, 12.541], [9.18, 11.395, 3.588], [12.024, 8.718, 13.323], [14.65, 8.053, 5.639], [2.417, 8.651, 2.856], [12.306, 11.791, 10.911], [2.472, 12.761, 0.999], [11.645, 4.167, 3.091], [9.74, 11.797, 0.723], [12.849, 4.256, 6.401], [1.153, 1.51, 6.006], [6.257, 8.899, 3.907], [0.855, 12.42, 7.832], [6.043, 10.741, 0.763], [4.451, 7.899, 10.982], [10.58, 0.454, 0.945], [14.56, 1.191, 1.689], [12.878, 1.221, 12.408], [1.48, 9.072, 13.828], [8.054, 3.689, 1.311], [1.073, 12.886, 11.828], [13.693, 12.55, 14.596], [10.099, 4.305, 9.109], [7.062, 0.403, 3.902], [8.268, 10.388, 12.975], [8.928, 14.454, 7.089], [3.404, 9.485, 6.987], [2.149, 1.036, 13.69], [7.036, 5.168, 3.437], [13.032, 0.645, 9.095], [4.634, 3.578, 6.054], [5.628, 3.945, 13.39], [8.152, 10.899, 6.42], [10.114, 8.857, 9.354], [6.751, 6.847, 7.491], [4.714, 11.705, 13.275], [1.141, 4.596, 3.571], [8.604, 13.766, 11.213], [9.471, 2.72, 13.125], [0.781, 2.165, 9.828], [13.533, 7.184, 2.039], [5.389, 7.183, 14.543], [12.101, 4.449, 0.339], [7.4, 3.139, 9.491], [3.678, 2.656, 9.846], [4.326, 11.892, 4.427], [4.5, 14.027, 6.746], [6.415, 10.994, 9.344], [6.375, 14.705, 0.027], [0.171, 12.681, 4.09], [3.886, 2.663, 2.049], [1.783, 5.157, 0.267], [3.467, 13.331, 10.518], [13.099, 9.846, 2.655], [1.977, 5.492, 7.834], [9.383, 7.548, 1.383], [14.635, 8.972, 9.682], [12.306, 11.059, 6.581], [8.267, 6.614, 12.008], [12.482, 5.627, 12.071], [11.774, 0.482, 4.783]]}}, "structure_relaxed_by_dft": {"cubic_cell_side_angstrom": 14.904, "positions_angstrom": {"Ge": [[6.802, 2.138, 5.902], [6.505, 0.853, 8.049], [10.412, 11.399, 8.243], [0.401, 2.644, 12.581], [3.887, 10.956, 2.13], [3.443, 0.992, 4.691], [9.862, 2.131, 3.337], [9.577, 8.282, 13.84], [7.922, 1.404, 11.459], [1.365, 8.112, 7.947], [11.389, 9.915, 4.553], [6.424, 1.835, 1.78], [2.533, 13.69, 3.546], [2.413, 0.181, 8.34], [14.279, 14.265, 6.278], [6.086, 10.117, 11.752], [13.536, 2.547, 4.186], [12.524, 2.012, 0.174], [12.663, 13.979, 2.224], [3.994, 7.536, 4.782], [10.201, 4.784, 11.776], [12.723, 8.283, 7.82], [6.823, 7.355, 1.937], [5.438, 8.856, 8.658], [10.546, 13.778, 9.333], [12.213, 10.802, 0.399], [3.775, 0.751, 11.793], [14.452, 7.352, 14.011], [14.325, 13.385, 9.968], [9.008, 8.382, 7.204], [5.885, 1.327, 12.829], [2.867, 7.573, 0.432], [11.655, 13.653, 13.191], [0.529, 5.312, 6.046], [4.159, 4.874, 3.686], [10.576, 1.68, 7.091]], "Te": [[12.943, 5.745, 8.934], [8.991, 3.59, 5.892], [10.671, 7.456, 5.39], [3.055, 4.687, 12.638], [9.297, 11.251, 3.711], [12.125, 9.033, 13.322], [14.844, 7.866, 5.711], [2.421, 8.698, 2.782], [12.384, 11.976, 11.026], [2.497, 12.827, 1.038], [11.665, 4.25, 3.214], [9.88, 11.786, 0.824], [13.376, 3.88, 6.864], [1.227, 1.445, 6.144], [6.217, 8.897, 3.948], [0.931, 12.652, 7.94], [6.084, 10.76, 0.777], [4.594, 8.071, 10.987], [10.527, 0.55, 0.956], [14.405, 1.188, 1.857], [12.906, 1.181, 12.615], [1.574, 9.22, 13.829], [8.158, 3.802, 1.297], [1.104, 12.713, 11.878], [13.802, 12.791, 14.743], [10.068, 4.396, 9.203], [7.111, 0.428, 3.866], [8.357, 10.496, 13.179], [8.764, 14.495, 7.192], [3.412, 9.584, 7.045], [2.141, 0.982, 13.772], [7.155, 5.242, 3.451], [13.092, 0.712, 9.239], [4.603, 3.554, 6.007], [5.6, 3.873, 13.46], [8.339, 10.878, 6.48], [10.381, 8.949, 9.418], [6.881, 6.908, 7.57], [4.84, 11.812, 13.372], [1.272, 4.537, 3.719], [8.581, 13.774, 11.22], [9.406, 2.71, 13.179], [0.712, 2.065, 9.896], [13.434, 7.174, 1.698], [5.371, 7.134, 14.623], [12.107, 4.625, 0.33], [7.47, 3.211, 9.633], [3.761, 2.515, 9.862], [4.403, 11.985, 4.452], [4.556, 14.308, 6.694], [6.652, 11.096, 9.343], [6.39, 14.811, 0.041], [0.077, 12.859, 4.085], [4.016, 2.786, 1.96], [1.66, 5.218, 0.13], [3.457, 13.283, 10.619], [13.363, 9.839, 2.638], [2.182, 5.614, 8.076], [9.42, 7.595, 1.438], [14.662, 9.103, 9.71], [12.494, 11.28, 6.55], [8.463, 6.731, 12.123], [12.662, 5.234, 12.358], [11.709, 0.535, 4.856]]}}, "run_times": ["melt and quench on a learned NEP in LAMMPS, and an anneal on PET-MAD-S 1.6, 6 runs (100 atoms): 639 to 1,162 s each on 4 vCPUs (Intel Xeon).", "r²SCAN+rVV10 relaxation in VASP, 6 runs (100 atoms): 771 to 2,084 s each on 16 vCPUs (AMD EPYC, Intel Xeon).", "r²SCAN response to a field in VASP, 2 runs (100 atoms): 3,195 to 4,160 s each on 16 vCPUs (AMD EPYC).", "r²SCAN+rVV10 force constants in VASP, 2 runs (100 atoms): 522 to 621 s each on 16 vCPUs (Intel Xeon).", "r²SCAN+rVV10 elastic constants in VASP, 6 runs (100 atoms): 755 to 1,809 s each on 16 vCPUs (AMD EPYC, Intel Xeon).", "HSE06 levels in VASP, 4 runs (100 atoms): 156 to 296 s each on 16 vCPUs (AMD EPYC, Intel Xeon).", "r²SCAN optical spectrum in VASP, 4 runs (100 atoms): 463 to 842 s each on 16 vCPUs (AMD EPYC, Intel Xeon).", "r²SCAN response to a field in VASP, with no result, 2 runs: 98 to 9,083 s each on 16 vCPUs (AMD EPYC)."]}